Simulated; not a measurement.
{"formula": "V2CrGe", "space_group": "P4_2/mmc", "property": "surface energy and work function", "of": {"face": "(1 0 0)", "terminations": ["half a plane of V, with V2Ge at 1.16 Å beneath it as cut", "half a plane of V, with Cr2Ge at 1.19 Å beneath it as cut"]}, "method": {"name": "r²SCAN on a slab", "program": "dft", "known_error": "In our r²SCAN tests on four faces of Fe and Ni, work functions were 0.25 to 1.0 eV too low, and Fe's mean surface energy matched measurement; other magnets' are untested."}, "notes": ["The slab was started in the crystal's magnetic order, and no other was tried at the face.", "The surface stress is rough: in our test on one face of a metal, it went from 0.8 to 1.9 N/m with the mesh and the thickness.", "The moments are sizes, for each element's outermost atoms, however deep those lie. Each is within a sphere whose radius is about 0.4 of its atom's shortest bond, so a change in that bond at the face changes the value by that alone.", "The cut leaves half of one plane on each side, and a face that ends in a whole plane can have very different values.", "The slab's two sides differ, so its energy and stress are their means, and any pair of numbers is in the order of the terminations.", "The slab is bare and stoichiometric. A learned potential (PET-OMat) chose its cut and starting positions, from which r²SCAN relaxed it, with its middle held. A reconstruction may have been missed, and no other thickness was tried.", "The remaining notes are on the crystal's structure and ground state.", "r²SCAN puts the magnetic metals Cr, Fe and Co too low in energy beside many of their compounds, so one that has been made can seem unstable, most of all where that element is among its competing phases.", "r²SCAN can give a metal moments that are too large, or that the real one lacks, and can choose the wrong order."], "structure": {"cell": {"a": 4.698, "c": 4.699}, "sites": [["V", "4j", 0.247, 0, 0], ["Cr", "2f", 0.5, 0.5, 0.25], ["Ge", "2c", 0, 0.5, 0]], "relaxed_in": "r²SCAN", "starting_structure": "a calculated one from the Open Quantum Materials Database", "slab": {"atoms": 48, "thickness_A": 14.1, "surface_cell": {"a": 4.7, "b": 9.4, "gamma": 90.0}}}, "values": {"mean_surface_energy_J_per_m2": 2.3, "work_function_eV": [4.01, 3.92], "mean_tensile_surface_stress_averaged_over_directions_N_per_m": 1.0, "outer_atoms_move_out_from_slab_middle_A": [{"V": 0.01}, {"V": 0.03}], "moment_within_spheres_of_topmost_atoms_μB": [{"Cr": 1.94}, {"Cr": 2.69}], "their_moment_within_spheres_in_the_crystal_μB": [{"Cr": 1.82}, {"Cr": 1.82}]}, "ground_state": {"method": "r²SCAN", "program": "dft", "energy_above_hull_meV_per_atom": 19, "magnetic_order": "antiferromagnetic"}, "notes_on_the_results": {"notes": ["The cut breaks 27.2 V–Cr (2.88 Å), 18.1 V–Ge (2.62 to 2.63 Å), 13.6 V–V (2.32 to 2.87 Å) and 9.1 Cr–Ge (2.63 Å) bonds per nm², for the two new faces together.", "Another cut of this face gives 2.27 J/m², as the mean of its two sides."]}, "run_times": {"this_property": ["The learned potential PET-OMat, first guess at the structure, which DFT may not use (16 atoms): 13 s on 4 vCPUs (AMD EPYC).", "The learned potential PET-OMat, screening and relaxations of candidate slabs, 3 runs (at most 96 atoms): from 58 s (1 face) to 4.3 min (10 faces) on 16 vCPUs (AMD EPYC), summing to 6.7 min.", "r²SCAN relaxation in a fixed cell, 6 runs (spin-polarised, cell with vacuum): from 4.4 min (48 atoms, 36 k-points, 6 steps) to 20 min (64 atoms, 25 k-points, 9 steps) on 16 vCPUs (Intel Xeon), summing to 61 min.", "r²SCAN single point, 9 runs (spin-polarised): from 40 s (16 atoms, 1,134 k-points) to 12 min (64 atoms, 49 k-points, cell with vacuum) on 16 vCPUs, summing to 45 min.", "Together these used 30 vCPU-hours.", "These runs were for 6 cuts of its faces together."]}}